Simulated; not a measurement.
{"fragment": "Rh(CH3C(O)CHC(CH2)O)(CO)2", "formula": "RhC7H6O4", "face": "Rh(100)", "about": "Part of a network of reactions for the thermal atomic layer deposition of Rh on itself. The slab was cut from the crystal at rev-vdW-DF2's lattice (a = 3.811 Å), and is 7.6 Å thick, with its lowest 60% of atoms held. In rev-vdW-DF2 its surface energy is 14% above that of the lowest face that was tried, (111). In rev-vdW-DF2's tests of this slab with Cl, CO and an adatom, a finer k-mesh than the energies' moved an energy of adsorption by up to 0.01 eV (0.6%), a wider cell (where the site was the same) by 0.007 eV (0.4%), and more held layers by 0.02 eV (1.1%), where the percentages are of those energies' mean size.", "method": "Plane-wave PAW DFT. rev-vdW-DF2 made the structures and vibrations, from starts that learned potentials proposed, and r²SCAN+rVV10, optB88-vdW and RPBE are single points on those structures. optB88-vdW is close kin to rev-vdW-DF2, so their agreement shows little, and RPBE has no dispersion, so it binds large fragments too weakly. A star marks what is adsorbed. Each fragment is alone in its cell on a clean face, where a film that grows is crowded and rough. Energies are electronic, with no zero-point energy unless they say so. The slab is Rh125, with its lowest 75 atoms held, in a cell of 1.82 nm² by 25 Å, with a dipole correction. Its k-mesh is 2×2 shifted for structures and 3×3 shifted for energies, which are extrapolated from a Gaussian smearing of 0.2 eV. Each energy had a search for lower electronic states. rev-vdW-DF2's also tested for a magnet, and the other methods have spin only where it found one. Free molecules and solids were relaxed in rev-vdW-DF2 too, in cells and meshes of their own, and each method has one cutoff for them and the slab. Atoms count as bonded within 1.22 times the sum of their covalent radii plus 0.1 Å, and hollows of different stacking aren't told apart. Wavenumbers are with the slab held still, so by the reduced mass the stretch of a bond to one of its atoms is too low, by up to about half where that atom is much the lighter.", "search": "The learned potential PET-MAD relaxed 112 starts, which were made by docking it at random sites. It then tried 96 changes to the lowest. Another learned potential relaxed 144 more starts. DFT relaxed 4 of the proposed structures.", "known_errors": ["Against 9 binding energies of H, O and small molecules on Ru, Rh and Ir, derived from measurements, the mean absolute error was 0.33 eV (29% of the mean size) in rev-vdW-DF2, 0.49 (43%) in r²SCAN+rVV10, 0.33 (29%) in optB88-vdW and 0.29 (25%) in RPBE. In rev-vdW-DF2, all of them were too strong. RPBE's error is mostly that of NH₃ and two alkanes, which it binds too weakly or not at all. In rev-vdW-DF2, 7 differences between them of over 0.2 eV (0.61 on average) were 25% off, and 100% had the right sign. So rev-vdW-DF2 missed our pass mark (0.2 eV and 25%, with differences under 50% off and 85% right in sign). Trends between faces are barely tested. No measured case had a halogen, a precursor or a large ligand, or was on Mo or a compound.", "In all 26 whole reactions that were checked against tabulated enthalpies (of metal halides, carbonyls and RuO₄), all four methods put the way from the gaseous precursor to the film too far uphill, by a mean 1.6 to 1.9 eV a molecule (47% to 57% of the mean size). Their spread doesn't show this error, and how it's shared among the steps is unknown.", "A random 75 early fragments were searched again, about three times as hard and from another seed. In rev-vdW-DF2 that found a state over 0.1 eV lower (3% of a mean formation energy) in 6 of them, by at most 0.8 eV. The larger ones among them had had about 50 to 65 starts on PET-MAD, where later ones have 112."], "first_starts_that_became_something_else_on_PET-MAD": {"Rh(CH3C(O)CHC(CH2)O)(CO)* + CO*": 5, "Rh(CH3C(O)CC(CH2)O)(CO)2* + H*": 3, "Rh(CH3C(O)CHC(CH)O)(CO)2* + H*": 3, "Rh(CH3C(O)CH(C(CH2)(O))CO)(CO)*": 1, "others": 4}, "formation_energy_eV": {"reaction": "Rh(solid) + 7 CH4(g) + 4 H2O(g) → Rh(CH3C(O)CHC(CH2)O)(CO)2* + 15 H2(g)", "rev-vdW-DF2": 6.02, "r²SCAN+rVV10": 6.48, "optB88-vdW": 5.76, "RPBE": 9.49, "range": "3.73 eV, 54% of their mean size (0.72 eV without RPBE)", "signs": "agree"}, "in_rev-vdW-DF2": {"bonded": "Rh to 4 Rh; C to 1 Rh (×6); O to 1 Rh (×2)", "bonds_to_the_slab_Å": {"Rh1–Rh(s)": [2.69, 2.72, 2.73, 2.75], "C2–Rh(s)": [2.18], "C5–Rh(s)": [2.18], "O6–Rh(s)": [2.11], "C7–Rh(s)": [2.32], "C9–Rh(s)": [2.25], "O14–Rh(s)": [2.08], "C15–Rh(s)": [1.95], "C17–Rh(s)": [1.95]}, "own_bonds_Å": {"C2–C5": 1.44, "Rh1–O6": 2.2, "C5–O6": 1.35, "C5–C7": 1.46, "C7–C9": 1.44, "C9–C10": 1.51, "Rh1–O14": 2.21, "C9–O14": 1.36, "Rh1–C15": 2.03, "C15–O16": 1.18, "Rh1–C17": 2.02, "C17–O18": 1.18}, "bader_charge_e": -0.85, "bader_charges_e": {"Rh1": 0.54, "C2": -0.13, "C5": 0.55, "O6": -1.02, "C7": -0.09, "C9": 0.53, "C10": 0.03, "O14": -1.01, "C15": 0.83, "O16": -1.07, "C17": 0.83, "O18": -1.07}, "work_function_eV": {"clean": 5.37, "with_it": 5.16}, "d_band_centre_of_the_bonded_atoms_when_clean_eV": -1.69, "largest_move_of_a_slab_atom_Å": 0.18, "wavenumbers_cm-1": "45 57 64 95 104 142 156 184 193 208 216 220 238 255 283 317 334 359 378 387 399 403 415 437 453 506 516 588 631 692 796 843 869 894 951 985 994 1108 1218 1243 1264 1344 1388 1398 1407 1422 1801 1817 2887 2946 2966 3029 3063 3082", "poses_and_their_eV_above_it_on_the_structures_mesh": [["Rh to 4 Rh; C to 1 Rh (×6); O to 1 Rh (×2)", 0.0], ["Rh to 4 Rh; C to 1 Rh (×5); O to 2 Rh", 0.01], ["Rh to 4 Rh; C to 1 Rh (×5); O to 1 Rh", 0.02]], "structure_Å": "Rh1 0.00 0.00 1.95; C2 3.90 2.32 2.10; H3 4.89 2.22 2.55; H4 3.40 3.29 2.29; C5 3.03 1.17 2.07; O6 1.70 1.40 2.07; C7 3.63 -0.16 2.15; H8 4.65 -0.16 2.57; C9 2.95 -1.42 2.20; C10 3.53 -2.57 2.98; H11 3.24 -3.53 2.52; H12 3.12 -2.56 4.00; H13 4.63 -2.52 3.02; O14 1.60 -1.52 2.04; C15 -1.37 1.49 2.10; O16 -1.73 2.02 3.08; C17 -1.45 -1.40 2.09; O18 -1.87 -1.90 3.08; Rh(s) -1.53 -1.37 0.15; Rh(s) -1.51 1.44 0.16; Rh(s) 1.23 -1.38 0.00; Rh(s) 1.23 1.45 0.01; Rh(s) 3.97 1.41 0.12; Rh(s) 3.91 -1.34 0.17"}, "run_times": ["a search for a fragment's poses with the learned potential PET-MAD (143 atoms): 1,353 s on 16 vCPUs (AMD EPYC).", "relaxations with a learned potential, and not DFT (143 atoms): 51 s on one shared H100.", "rev-vdW-DF2 relaxation of a slab, 5 runs (125 to 143 atoms): 209 to 1,205 s each on 16 vCPUs (AMD EPYC, Intel Xeon).", "a run of the DFT code that needed more memory, 3 runs (125 to 143 atoms): 535 to 912 s each on 16 vCPUs (Intel Xeon).", "rev-vdW-DF2 single point on a slab, with a search for lower electronic states, 3 runs (125 to 143 atoms): 435 to 1,073 s each on 32 vCPUs (AMD EPYC, Intel Xeon).", "r²SCAN+rVV10 single point on a slab, with a search for lower electronic states, 2 runs (125 to 143 atoms): 542 to 561 s each on 16 vCPUs (Intel Xeon).", "optB88-vdW single point on a slab, with a search for lower electronic states, 2 runs (125 to 143 atoms): 151 to 348 s each on 16 vCPUs (AMD EPYC, Intel Xeon).", "RPBE single point on a slab, with a search for lower electronic states, 2 runs (125 to 143 atoms): 141 to 285 s each on 16 vCPUs (Intel Xeon).", "rev-vdW-DF2 single point on a slab, with a search for lower electronic states (125 atoms): 210 s on 16 vCPUs (Intel Xeon).", "rev-vdW-DF2 force constants of an adsorbate by finite differences in the DFT code, 3 runs (143 atoms): 1,307 to 4,670 s each on 16 vCPUs (AMD EPYC, Intel Xeon)."]}